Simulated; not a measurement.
{"formula": "BaCu6Ge2S8", "space_group": "Pbcm", "property": "point defect", "of": {"defect": "N on S's site", "site": ["S", "4d", 0.4219, 0.7716, 0.25]}, "method": {"name": "DD-RSH-CAM supercell at one k-point, with the atoms held where r²SCAN left them after a search in PBEsol, and corrected for its size", "program": "VASP 6.6.1, with our DFT code for the band gap and the permittivities, and pydefect 0.10.1 for the correction", "known_error": "Four deep acceptors' levels were 0.4 to 1.2 eV deeper than measured."}, "notes": ["Charges from +1 to −1 were calculated, in a supercell of 136 atoms whose images lie 12.2 Å apart. There, at one mean-value k-point, away from Γ, VASP relaxed eleven defect structures with PBEsol, and then, with r²SCAN, the best at each charge that the defect held. A relaxation stops, often at its first step in the second functional, once it is predicted to gain under 4 meV more in the first or 8 meV in the second, and that gain is counted. One that runs out of steps may have up to 50 meV left. The size correction (after Kumagai and Oba) uses a static permittivity of 11.2 to 12.6 by axis. Of three sites it is on the one that is lowest at a charge of −1, by 0.04 and 0.20 eV in PBEsol. Its other charges were started only there, and on another site its levels may differ. Of the five sites that S has, only three were calculated.", "Only the nearest neighbours are listed, so longer bonds may be left out.", "The remaining notes are on the crystal's structure and ground state.", "r²SCAN puts Cu's and Ag's filled d levels too high, so such a compound's gap is typically 0.6 to 1.1 eV too narrow, and can close."], "caution": "Some of these results are doubtful; see the notes after them.", "structure": {"cell": {"a": 6.109, "b": 11.979, "c": 17.485}, "sites": [["Ba", "4d", 0.0693, 0.2281, 0.25], ["Cu", "8e", 0.0517, 0.0042, 0.6285], ["Cu", "8e", 0.4424, 0.5926, 0.5469], ["Cu", "8e", 0.4924, 0.2059, 0.1247], ["Ge", "4c", 0.0082, 0.25, 0], ["Ge", "4d", 0.4566, 0.9573, 0.25], ["S", "4d", 0.1903, 0.4962, 0.25], ["S", "4d", 0.4219, 0.7716, 0.25], ["S", "8e", 0.2251, 0.63, 0.0556], ["S", "8e", 0.2285, 0.1656, 0.584], ["S", "8e", 0.3128, 0.0269, 0.1404]], "relaxed_in": "r²SCAN", "starting_structure": "a calculated one from the Materials Project"}, "values": {"host_band_gap_eV": 2.58, "stable_charges": [0, -1], "further_charges_may_be_stable": true, "transition_levels": [{"charges": "0/-1", "above_valence_band_eV": 0.69, "below_conduction_band_eV": 1.9}]}, "ground_state": {"method": "r²SCAN", "program": "our DFT code", "energy_above_hull_meV_per_atom": 24, "magnetic_order": "none"}, "notes_on_the_results": {"notes": ["VASP then ran DD-RSH-CAM on two of the defect's structures and on the perfect cell, with the atoms held. Those are the states that were stable in r²SCAN or might become so, and the hybrid hasn't tested any other charge. The valence-band top is the perfect cell's highest level, moved by r²SCAN's step from its k-point to the true top, and the gap of 2.6 eV is DD-RSH-CAM's by our DFT code. DD-RSH-CAM's share of exact exchange falls from 100% at short range to 12% at long range, which is the inverse of the crystal's electronic permittivity, and is half way between at 0.4 Å. In our tests DD-RSH-CAM gives Cu₂O its measured gap, but makes those of CuCl, CuBr and CuI 0.5 to 0.8 eV too wide.", "As the Fermi level rises through the gap, the defect's charge goes from 0 to −1. (0/−1) lies 0.69 eV above the valence-band top and 1.90 eV below the conduction-band bottom. No positive state was found to be stable in the gap (but no starting structure put a second hole into the first one's distortion).", "Counting from the valence-band top, the study from r²SCAN's energies, in HSE06's gap of 2.1 eV, has (0/−1) at 0.29 eV. That puts (0/−1) 1.80 eV below HSE06's conduction-band bottom. That study's energy at a charge of 0 isn't plain r²SCAN's, whose self-interaction tends to spread a carrier. The trapped hole's energy is taken from its orbital, as calculated in the same structure without that carrier.", "At a charge of −1, it has 1 Ge at 1.83 Å, 2 Cu at 1.91 Å and 2 Ba at 2.93 to 2.96 Å, where S had 1 Ge at 2.23 Å, 2 Cu at 2.39 Å and 2 Ba at 3.05 to 3.15 Å, and 2 Cu atoms have moved 0.9 Å towards the defect's site. At a charge of 0, with one unpaired electron and 82% of the atoms' spin on one N and two Cu, it has 1 Ge at 1.86 Å, 2 Cu at 1.92 Å and 2 Ba at 2.93 to 3.09 Å, where S had 1 Ge at 2.23 Å, 2 Cu at 2.39 Å and 2 Ba at 3.05 to 3.15 Å.", "At a charge of −1, DD-RSH-CAM leaves a force of 1.1 eV/Å, net of any in the perfect cell, on an atom, so that state might gain up to some tenths of an eV by relaxing."]}, "run_times": {"this_property": ["Our DFT code, r²SCAN DFPT permittivity and Born charges with their ground state (68 atoms, 24 k-points, further k-points of its own for the field's response): 7.8 min on 16 vCPUs (AMD EPYC).", "Our DFT code, RPA@r²SCAN dielectric matrix at one q-point with its ground state (68 atoms, 2 k-points, 5,337 empty bands, 100 eV screening cutoff): 55 min on 16 vCPUs (AMD EPYC).", "Our DFT code, DD-RSH-CAM single point (68 atoms, 4 k-points): 11 min on 32 vCPUs (AMD EPYC).", "Our DFT code, DD-RSH-CAM's screened stand-in single point with band energies (68 atoms, 4 k-points, bands at 3 k-points): 15 min on 32 vCPUs (AMD EPYC).", "Our DFT code, r²SCAN single point (68 atoms, 8 k-points): 21 s on 16 vCPUs (AMD EPYC).", "Our DFT code, HSE06 single point with band energies (68 atoms, 4 k-points, bands at 3 k-points): 11 min on 32 vCPUs (AMD EPYC).", "Our DFT code, r²SCAN single point with band energies (68 atoms, 20 k-points, bands at 4 k-points): 33 s on 16 vCPUs (AMD EPYC).", "Our DFT code, r²SCAN DFPT Γ-point phonons, permittivity and Born charges with their ground state (68 atoms, 24 k-points, further k-points of its own for the field's response): 22 min on 16 vCPUs (AMD EPYC).", "pydefect, finite-size charge corrections, 14 runs: 2 to 5 s each on 4 vCPUs, summing to 34 s.", "Its runs, timed or not, include those on the perfect crystal, and the semilocal search for the defect's structures."]}}